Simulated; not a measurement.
{"material": "amorphous SiO₂/largely crystalline HfO₂ with an oxide layer of 50% Ga and 50% Ta", "family": "dipole layers between amorphous silica and largely crystalline hafnia", "design": {"dopant": "Ta", "codopant": "Ga", "share": 50}, "added_cations_1e14_per_cm2": {"Ga": 3.63, "Ta": 3.63}, "method": "Learned potentials made this structure. NEP89 quenched the two films, and PET-MAD relaxed them, and then, with every mass set to 25 u, melted the middle of the stack at 5000 K, held it at 3200 K for 4.5 ps, cooled it to 1400 K in 9 ps and then to 100 K, and relaxed it. r²SCAN at 500 eV (PAW, Γ point, dipole correction) then relaxed it for up to 12 steps, towards 0.12 eV/Å. Atoms tagged 0 stayed where the potentials put them, and those tagged 2 moved as one body. The undoped stacks' and crystalline oxides' values were calculated beforehand in the DFT code, with the same PAW files. A threshold shift is the vacuum step of a blank, which is the same stack with a layer of HfO₂, less this stack's.", "check_against_measurements": "This method missed its check: for six elements, differences between mean shifts were 0.32 V off, where 0.25 was allowed and predicting no change gives 0.44. That supports a large change's direction, and not its size. The other quantities are unchecked. No measured shift was compared for Ga.", "limits": "There is no silicon channel, gate metal or fixed charge, and the layer was put at the interface by hand. The potentials have no explicit long-range electrostatics. PET-MAD's energies favour large dipoles more than r²SCAN's do, so it probably exaggerates differences between layers. The slab's free faces can set its gap. The melt's height is fixed by an assumed volume for each oxide, which the added thickness mostly repeats.", "note": "This is one small glass. Its step scatters from glass to glass by 0.6 to 1.2 V, depending on the layer, so only the mean of many is a prediction. A state's shares are as the DFT code divides it among the atoms, and another division would give other shares.", "zero_of_the_shifts": "The blank only adds HfO₂ to HfO₂, which should shift nothing, yet its vacuum step lies 0.26 ± 0.05 V from that of the stack with no layer, for an unknown cause. So the zero of these shifts is unsure by about that much, and those from the blank were mostly more negative than the measured ones.", "threshold_shift_of_all_cells_V": {"mean": 0.022, "standard_error": 0.058, "cells": 127, "mean_from_the_stack_with_no_layer": 0.29}, "r2SCAN": {"vacuum_step_hafnia_less_silica_eV": -1.434, "slab_gap_eV": 4.083, "highest_filled_state_shares": {"O": 0.95, "Si": 0.0, "Hf": 0.05, "Ga": 0.0, "Ta": 0.0}, "lowest_empty_state_shares": {"O": 0.4, "Si": 0.01, "Hf": 0.09, "Ga": 0.09, "Ta": 0.41}, "threshold_shift_V": -0.086, "largest_force_left_eV_per_angstrom": 0.072, "dopants": {"Ga": {"effective_coordination_number": 3.98, "oxygen_bond_angstrom": 1.852, "share_of_its_oxygens_on_Si": 0.33, "share_of_its_oxygens_on_Hf": 0.6}, "Ta": {"effective_coordination_number": 4.49, "oxygen_bond_angstrom": 1.894, "share_of_its_oxygens_on_Si": 0.18, "share_of_its_oxygens_on_Hf": 0.59}}, "Si_O_Si_bridges": 44, "oxygens_on_one_Si": 8, "O_O_bonds": 0}, "structure_from_the_learned_potentials": {"cell_angstrom": [10.5, 10.5, 29.0], "elements": "O Si O Si O O O Si O O Si Si O O Si Si O Si O Si O O O O O O Si O O Si Si O Si O O O O O O O O O Si O Si Si Si Si O O O O O O O O Si Si O O O O Si Si O O Si O O O O Si O O Hf O Hf O O O O O O O Hf Hf O Hf O O O O O O O O O O O Hf O Hf O O O Hf Hf O Hf O Hf O O O O Hf O O O O O Hf Hf Hf O Hf O Hf O O O O O Hf Hf O Hf Hf Hf O Hf O Hf O Ga O O Ta O Ga Ta Ta O O Ga O O Ga O O O O Ta O O O O O", "tags": "100110101110011100010110001110011100100000011001011110001000101100111110121121111111111222122111222222212111222122212121222111112221211222211122111111111111111111111111", "positions_angstrom": [[6.826, 2.229, 18.401], [8.084, 5.656, 6.449], [2.458, 1.23, 7.645], [0.166, 2.874, 12.837], [4.154, 6.433, 9.863], [4.621, 7.228, 5.354], [2.351, 2.854, 9.719], [8.967, 0.831, 7.033], [3.551, 8.078, 12.108], [6.453, 9.269, 10.998], [2.682, 2.576, 11.257], [7.81, 8.662, 6.65], [7.625, 8.585, 8.284], [5.838, 9.856, 13.474], [3.261, 6.775, 11.198], [7.088, 9.451, 9.524], [8.011, 5.58, 8.077], [2.859, 3.557, 5.616], [8.404, 7.239, 6.122], [8.211, 6.76, 13.773], [5.014, 1.647, 7.092], [1.093, 9.385, 12.884], [9.139, 2.694, 12.295], [6.356, 9.006, 6.018], [0.539, 3.223, 7.814], [4.599, 8.04, 7.817], [5.738, 3.036, 10.891], [6.369, 4.53, 10.872], [7.852, 5.511, 12.791], [5.016, 5.669, 5.768], [3.93, 6.607, 8.244], [8.691, 9.691, 10.073], [1.252, 7.369, 9.09], [4.208, 3.058, 11.428], [9.648, 1.973, 6.085], [4.716, 5.544, 7.346], [0.378, 0.287, 10.77], [10.43, 6.488, 8.801], [6.643, 5.344, 5.684], [5.637, 10.237, 8.607], [2.336, 6.854, 8.001], [2.965, 3.714, 7.228], [6.07, 1.26, 8.239], [6.569, 2.163, 11.952], [7.065, 9.482, 12.52], [10.417, 3.417, 6.295], [4.815, 8.59, 6.288], [1.164, 0.302, 12.18], [9.85, 0.458, 8.328], [7.98, 6.744, 10.376], [7.477, 2.289, 14.358], [1.449, 3.4, 11.991], [1.744, 6.962, 10.588], [3.967, 4.629, 5.021], [7.546, 1.38, 7.592], [0.984, 8.976, 8.893], [7.866, 1.812, 12.826], [3.644, 0.997, 6.503], [3.87, 9.921, 6.073], [9.304, 4.615, 6.064], [2.588, 1.035, 11.778], [1.226, 3.705, 5.312], [8.988, 5.938, 9.307], [7.746, 5.312, 11.193], [8.76, 9.914, 6.246], [3.258, 1.998, 5.256], [10.227, 9.992, 9.527], [8.124, 0.228, 12.666], [5.901, 2.324, 9.453], [7.784, 8.133, 13.058], [0.056, 3.835, 14.148], [2.073, 2.758, 8.18], [5.102, 2.464, 20.336], [3.296, 9.08, 22.157], [2.913, 0.663, 16.098], [0.102, 8.162, 18.095], [1.544, 7.966, 22.443], [7.114, 4.686, 19.368], [6.942, 9.743, 18.837], [7.331, 6.542, 15.167], [5.086, 7.842, 20.299], [9.821, 4.967, 19.404], [8.596, 8.819, 16.233], [3.51, 2.884, 18.312], [3.29, 6.626, 19.829], [3.332, 1.348, 19.74], [4.799, 5.332, 19.733], [10.294, 0.053, 23.545], [8.543, 4.151, 23.971], [5.042, 4.15, 23.979], [5.832, 9.016, 16.408], [8.546, 1.345, 23.92], [1.546, 9.405, 23.969], [1.668, 2.507, 20.356], [10.5, 2.641, 18.128], [1.462, 7.687, 20.301], [10.293, 9.081, 22.156], [8.543, 9.403, 23.971], [5.044, 6.593, 23.922], [3.295, 5.3, 23.547], [10.291, 1.303, 21.961], [3.296, 0.05, 23.548], [1.541, 6.594, 23.914], [1.753, 2.29, 16.155], [1.54, 1.346, 23.918], [0.062, 1.425, 19.827], [10.104, 6.843, 19.613], [8.278, 6.76, 18.075], [6.794, 0.051, 23.548], [3.296, 3.831, 22.157], [8.542, 2.715, 22.445], [1.66, 0.068, 19.612], [6.79, 3.832, 22.158], [3.296, 1.304, 21.965], [5.044, 9.402, 23.975], [2.144, 4.11, 17.321], [6.789, 6.554, 21.966], [9.526, 0.098, 18.682], [6.792, 9.082, 22.155], [9.674, 0.866, 15.925], [10.294, 6.553, 21.961], [8.543, 7.966, 22.445], [6.792, 5.3, 23.549], [5.054, 9.155, 18.464], [4.864, 0.015, 20.032], [6.74, 6.604, 19.765], [5.83, 7.183, 18.005], [5.382, 3.704, 18.72], [1.547, 4.152, 23.971], [3.295, 6.554, 21.964], [5.047, 1.344, 23.924], [8.641, 2.226, 20.245], [8.545, 6.592, 23.915], [10.153, 2.795, 15.998], [8.625, 3.609, 18.6], [10.295, 3.829, 22.156], [5.044, 7.964, 22.446], [1.546, 2.715, 22.444], [10.295, 5.3, 23.544], [2.144, 5.445, 18.753], [6.737, 0.911, 19.87], [8.45, 7.642, 20.389], [5.043, 2.714, 22.448], [6.792, 1.306, 21.964], [1.673, 8.976, 18.671], [4.628, 1.679, 15.394], [0.495, 4.826, 16.394], [9.927, 9.891, 17.036], [1.347, 9.984, 16.85], [2.417, 8.396, 13.521], [3.812, 5.624, 14.177], [5.888, 2.998, 15.208], [3.788, 0.251, 17.8], [3.245, 8.101, 18.394], [0.504, 5.671, 14.775], [5.744, 4.014, 16.731], [9.75, 6.772, 14.177], [5.027, 8.973, 14.767], [4.744, 7.125, 14.541], [3.256, 9.55, 14.799], [2.023, 6.662, 14.282], [5.171, 4.207, 14.005], [7.273, 7.574, 16.732], [3.186, 4.825, 15.786], [9.036, 4.657, 10.366], [8.502, 3.598, 16.627], [0.541, 1.355, 13.286], [3.421, 5.547, 12.293]]}, "structure_after_r2SCAN": {"cell_angstrom": [10.5, 10.5, 29.0], "elements": "O Si O Si O O O Si O O Si Si O O Si Si O Si O Si O O O O O O Si O O Si Si O Si O O O O O O O O O Si O Si Si Si Si O O O O O O O O Si Si O O O O Si Si O O Si O O O O Si O O Hf O Hf O O O O O O O Hf Hf O Hf O O O O O O O O O O O Hf O Hf O O O Hf Hf O Hf O Hf O O O O Hf O O O O O Hf Hf Hf O Hf O Hf O O O O O Hf Hf O Hf Hf Hf O Hf O Hf O Ga O O Ta O Ga Ta Ta O O Ga O O Ga O O O O Ta O O O O O", "tags": "100110101110011100010110001110011100100000011001011110001000101100111110121121111111111222122111222222212111222122212121222111112221211222211122111111111111111111111111", "positions_angstrom": [[7.232, 2.236, 18.34], [8.084, 5.656, 6.449], [2.458, 1.23, 7.645], [0.218, 2.899, 12.761], [4.17, 6.405, 9.851], [4.621, 7.228, 5.354], [2.422, 2.843, 9.7], [8.967, 0.831, 7.033], [3.631, 8.055, 12.073], [6.492, 9.244, 10.985], [2.742, 2.559, 11.237], [7.81, 8.662, 6.65], [7.625, 8.585, 8.284], [6.012, 9.815, 13.458], [3.288, 6.747, 11.191], [7.093, 9.462, 9.508], [8.011, 5.58, 8.077], [2.859, 3.557, 5.616], [8.404, 7.239, 6.122], [8.424, 6.752, 13.698], [5.014, 1.647, 7.092], [1.223, 9.422, 12.974], [9.212, 2.698, 12.18], [6.356, 9.006, 6.018], [0.539, 3.223, 7.814], [4.599, 8.04, 7.817], [5.794, 3.001, 10.912], [6.437, 4.488, 10.923], [8.014, 5.47, 12.781], [5.016, 5.669, 5.768], [3.93, 6.607, 8.244], [8.699, 9.695, 10.056], [1.257, 7.369, 9.094], [4.265, 3.027, 11.436], [9.648, 1.973, 6.085], [4.716, 5.544, 7.346], [0.405, 0.234, 10.796], [10.43, 6.488, 8.801], [6.643, 5.344, 5.684], [5.637, 10.237, 8.607], [2.336, 6.854, 8.001], [2.965, 3.714, 7.228], [6.07, 1.26, 8.239], [6.629, 2.103, 11.956], [7.201, 9.447, 12.465], [10.417, 3.417, 6.295], [4.815, 8.59, 6.288], [1.208, 0.298, 12.197], [9.85, 0.458, 8.328], [8.015, 6.703, 10.384], [7.702, 2.262, 14.3], [1.505, 3.4, 11.925], [1.768, 6.964, 10.588], [3.967, 4.629, 5.021], [7.546, 1.38, 7.592], [0.984, 8.976, 8.893], [7.986, 1.778, 12.752], [3.644, 0.997, 6.503], [3.87, 9.921, 6.073], [9.304, 4.615, 6.064], [2.623, 1.028, 11.771], [1.226, 3.705, 5.312], [9.003, 5.916, 9.296], [7.824, 5.265, 11.196], [8.76, 9.914, 6.246], [3.258, 1.998, 5.256], [10.24, 9.992, 9.526], [8.257, 0.201, 12.579], [5.931, 2.314, 9.461], [7.961, 8.104, 12.962], [0.159, 3.863, 14.07], [2.073, 2.758, 8.18], [5.518, 2.496, 20.255], [3.736, 9.1, 22.083], [3.219, 0.657, 16.041], [0.46, 8.194, 18.088], [1.984, 7.986, 22.368], [7.509, 4.703, 19.254], [7.349, 9.748, 18.708], [7.612, 6.56, 15.124], [5.499, 7.874, 20.232], [10.239, 4.998, 19.33], [8.958, 8.823, 16.177], [3.891, 2.903, 18.229], [3.718, 6.649, 19.748], [3.759, 1.372, 19.66], [5.219, 5.351, 19.649], [10.734, 0.073, 23.471], [8.983, 4.171, 23.897], [5.482, 4.17, 23.905], [6.141, 9.027, 16.336], [8.986, 1.365, 23.846], [1.986, 9.425, 23.895], [2.107, 2.543, 20.281], [10.967, 2.697, 18.059], [1.895, 7.715, 20.244], [10.733, 9.101, 22.082], [8.983, 9.423, 23.897], [5.483, 6.613, 23.848], [3.735, 5.32, 23.473], [10.731, 1.323, 21.886], [3.736, 0.07, 23.474], [1.981, 6.614, 23.84], [2.064, 2.267, 16.041], [1.98, 1.366, 23.844], [0.496, 1.466, 19.77], [10.534, 6.858, 19.597], [8.624, 6.78, 18.007], [7.234, 0.071, 23.473], [3.736, 3.851, 22.082], [8.982, 2.735, 22.371], [2.067, 0.095, 19.561], [7.23, 3.852, 22.084], [3.736, 1.324, 21.891], [5.484, 9.422, 23.9], [2.397, 4.068, 17.334], [7.228, 6.574, 21.891], [9.875, 0.139, 18.715], [7.231, 9.102, 22.081], [9.943, 0.858, 15.957], [10.734, 6.573, 21.887], [8.982, 7.986, 22.371], [7.232, 5.32, 23.475], [5.433, 9.193, 18.397], [5.308, 0.052, 19.95], [7.151, 6.617, 19.684], [6.186, 7.211, 17.96], [5.776, 3.715, 18.626], [1.987, 4.172, 23.897], [3.735, 6.574, 21.89], [5.487, 1.364, 23.85], [9.076, 2.28, 20.188], [8.985, 6.612, 23.841], [10.482, 2.764, 15.894], [9.038, 3.637, 18.548], [10.735, 3.849, 22.082], [5.484, 7.984, 22.372], [1.986, 2.735, 22.37], [10.735, 5.32, 23.47], [2.548, 5.475, 18.684], [7.19, 0.914, 19.781], [8.873, 7.661, 20.321], [5.483, 2.734, 22.374], [7.232, 1.326, 21.89], [2.055, 9.008, 18.604], [4.861, 1.66, 15.278], [0.808, 4.814, 16.323], [10.235, 9.898, 17.061], [1.653, 10.013, 16.846], [2.57, 8.403, 13.526], [3.981, 5.604, 14.146], [6.093, 2.999, 15.067], [4.136, 0.274, 17.737], [3.632, 8.142, 18.329], [0.689, 5.682, 14.736], [6.085, 3.968, 16.616], [9.983, 6.768, 14.023], [5.245, 8.901, 14.751], [4.97, 7.076, 14.492], [3.481, 9.507, 14.791], [2.221, 6.69, 14.324], [5.356, 4.214, 13.879], [7.612, 7.609, 16.677], [3.447, 4.769, 15.752], [9.08, 4.616, 10.318], [8.891, 3.593, 16.595], [0.567, 1.388, 13.264], [3.454, 5.519, 12.276]]}, "run_times": ["melt and quench of 2 cells with the learned potential PET-MAD, 64 runs (168 atoms): 1,980 to 5,431 s each on 4 vCPUs (AMD EPYC, Intel Xeon).", "r²SCAN relaxation, 128 runs (168 atoms): 87 to 1,129 s each on 16 vCPUs (AMD EPYC, Intel Xeon).", "HSE06 single point, 4 runs (168 atoms): 411 to 964 s each on 16 vCPUs (AMD EPYC, Intel Xeon)."]}